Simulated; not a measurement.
{"compound": "Ga(C9H19N)(C3HF6O)3", "formula": "C18H22F18GaNO3", "g_per_mol": 712.1, "ligands_with_charges_guessed_from_their_bond_lengths": {"C9H19N": "CC1(C)CCCC(C)(C)N1, bound by 1 N in the start", "C3HF6O": "[O-]C(C(F)(F)F)C(F)(F)F, bound by 1 O in the start"}, "crystal": "This packing is hypothetical. The start is the measured structure of In(C9H19N)(C3HF6O)3 (at 223 K, Liliana A. Mîinea et al., 1999, doi:10.1021/ic990315j; COD 4322264), with its In replaced by Ga. A real crystal of the compound, if there is one, may pack or join in another way, which would probably make it less volatile. As it's used here, it's in P2_1/c and is made of molecules, with 4 C18H22F18GaNO3 in a primitive cell.", "method": "Plane-wave PAW DFT in VASP 6.6.1, at 520 eV, without spin–orbit coupling. rev-vdW-DF2 relaxed the crystal, with its cell and in its starting symmetry unless a mode at Γ proved clearly unstable, and the free molecule. r²SCAN-D4, r²SCAN+rVV10 and, in all but the dearest crystals, PBE0-D4 are single points on those structures. The compound is taken to stay this crystal and to evaporate whole: melting, other crystal forms, the loss of a ligand and decomposition weren't calculated, so a value doesn't show that it can be sublimed. Each molecule is in a cube that keeps it over 9 Å from its images, with a dipole correction. The crystal's k-mesh is 2×1×1 for its energies, in a primitive cell of 11.1×14.3×17.6 Å, and repeats over at least 10.5 Å for its relaxation. PBE0's exact exchange is cut off at 7 Å in both phases. No larger or smaller molecule was tried in the vapour. Its vibrations weren't calculated, so it has no vapour pressure, and the crystal's stability is untested.", "known_errors": ["In a check against measurements, rev-vdW-DF2 met our marks for enthalpies and temperatures, but missed our mark for changes between like compounds. They're mostly halides, carbonyls, cyclopentadienyls and β-diketonates, with no amide or alkoxide. Some vibrations, single points and gases' shapes were redone after its first scores.", "On 69 measured crystals the enthalpy's mean error was 13% in rev-vdW-DF2, 13% in r²SCAN-D4, 19% in r²SCAN+rVV10 and 11% in PBE0-D4, with biases of +8%, +3%, +17% and +3%. Part of that is the measurements', as two of one compound differ by 13% on average, in the 39 that have several. In rev-vdW-DF2 the change between 92 like pairs was off by 14 kJ/mol (81% of its mean size), with the right sign in 40 of the 53 changes of 10 kJ/mol or more.", "On 29, the kelvins at which a measured pressure is reached were off by 8%, 12%, 8% and 12%, in that order of methods, and the pressures by a mean 1.0, 1.6, 1.0 and 1.7 powers of ten. For the 16 metal-organics, hypothetical packings included, log10 of the calculated pressure over the measured one averaged +1.2, +1.9, +0.1 and +2.4, and 9 M(acac)3's entropies of sublimation were 12 to 20% too high, which r²SCAN+rVV10's high enthalpies offset.", "Hypothetical packings were off by 24% in 25 enthalpies and 15% in 6 temperatures, in rev-vdW-DF2. The worst temperature, ZrBr4's, was off by -44%.", "A second DFT program, our DFT code, repeated 44 early crystals' static energies on the same structures. It differed by a mean 1.5% in r²SCAN+rVV10, but was always lower in rev-vdW-DF2: by 4 to 7% for compounds with carbon, and by up to 18% for halides.", "In small crystals, 680 eV (six tested) or finer grids (five) moved the static energies by 0.6% at most. Another 3 Å on the least vacuum and the mesh's least repeat (eleven) moved them by up to 0.3%, or 2% in SbI3. A larger cell for the vibrations moved six crystals' entropies by up to 1.6%, and their lowest optical modes by up to 7%, but in 39 whose first cell had forces of over 0.04 eV/Å it moved the entropy by up to 6%, and in 17 of those a low mode by 10 to 58%. ", "For a random 30 early molecules of over 35 atoms, a longer search of the gas's shapes, from another seed, gained at most 0.6 kJ/mol (0.3% of the static energy). "], "spin": {"net_unpaired_electrons": "0", "about": "No other spin of the crystal's own molecule was calculated."}, "sublimation": [{"change": "Ga(C9H19N)(C3HF6O)3, crystal → Ga(C9H19N)(C3HF6O)3, gas", "static_energy_kJ_per_mol": {"rev-vdW-DF2": 135.9, "r²SCAN-D4": 127.0, "r²SCAN+rVV10": 158.2, "PBE0-D4": 111.9, "range": "46.3 kJ/mol, 35% of their mean size"}, "enthalpy_at_298_K_kJ_per_mol_guessed_as_2RT_less": {"rev-vdW-DF2": 130.9, "r²SCAN-D4": 122.0, "r²SCAN+rVV10": 153.3, "PBE0-D4": 106.9, "range": "46.4 kJ/mol, 36% of their mean size"}}], "parts_of_the_first_static_energy_kJ_per_mol": {"parting_the_rigid_molecules_in_rev-vdW-DF2": 141.8, "their_relaxing_in_the_gas_in_rev-vdW-DF2": -5.9, "the_D4_term_of_r²SCAN-D4": 74.7, "the_D4_term_of_PBE0-D4": 112.9}, "in_rev-vdW-DF2": {"mean_bonds_Å": {"relaxed_crystal": {"Ga–O": 1.846, "Ga–N": 2.034}, "gas": {"Ga–O": 1.841, "Ga–N": 2.048}}, "crystal": {"density_g_per_cm3": 1.836, "short_contacts_between_molecules_Å": {"F···H": 2.29, "F···F": 2.83, "H···H": 2.4}, "space_group": "P2_1/c", "hall_symbol": "-P 2ybc", "cell_Å_and_degrees": [14.321, 11.098, 17.835, 90.0, 114.668, 90.0], "fractional_sites": "Ga 0.2572 0.1933 0.5417; F 0.3712 0.4873 0.6653; F 0.3667 0.4132 0.7780; F 0.2650 0.5630 0.7131; F 0.1039 0.4278 0.7018; F 0.1940 0.2637 0.7528; F 0.0724 0.2637 0.6266; F 0.2425 0.4683 0.4773; F 0.0803 0.5047 0.4477; F 0.1382 0.5233 0.3517; F 0.9403 0.3219 0.3536; F 0.9966 0.3597 0.2585; F 0.0064 0.1768 0.3080; F 0.4856 0.2131 0.4251; F 0.5390 0.3971 0.4661; F 0.3755 0.3629 0.3898; F 0.5109 0.2457 0.6712; F 0.6162 0.3304 0.6259; F 0.5663 0.1427 0.5930; O 0.2772 0.2648 0.6402; O 0.1340 0.2566 0.4667; O 0.3625 0.2105 0.5082; N 0.2702 0.0107 0.5503; C 0.1927 0.9785 0.6533; C 0.3817 0.0151 0.6991; C 0.2213 0.9997 0.4009; C 0.0862 0.9625 0.4529; C 0.3074 0.4582 0.7022; C 0.1490 0.3318 0.6831; C 0.1441 0.4556 0.4169; C 0.0157 0.2957 0.3288; C 0.4607 0.3175 0.4524; C 0.5345 0.2540 0.6048; C 0.2304 0.7529 0.5572; C 0.3068 0.8194 0.6327; C 0.2283 0.8106 0.4789; C 0.2261 0.3675 0.6473; C 0.1240 0.3204 0.3965; C 0.4389 0.2973 0.5292; C 0.2857 0.9552 0.6340; C 0.1993 0.9449 0.4706; H 0.1679 0.0731 0.6424; H 0.2149 0.9595 0.7191; H 0.1270 0.9205 0.6178; H 0.4477 0.0059 0.6829; H 0.4020 0.9687 0.7583; H 0.3695 0.1108 0.7082; H 0.3040 0.9998 0.4155; H 0.1924 0.0925 0.3865; H 0.1816 0.9462 0.3446; H 0.0618 0.9063 0.4920; H 0.0395 0.9365 0.3884; H 0.0690 0.0573 0.4597; H 0.1530 0.7517 0.5565; H 0.2543 0.6582 0.5601; H 0.3851 0.8074 0.6359; H 0.3080 0.7807 0.6899; H 0.1731 0.7646 0.4231; H 0.3047 0.8012 0.4782; H 0.1802 0.4145 0.5886; H 0.1789 0.2937 0.3704; H 0.4186 0.3864 0.5462; H 0.3420 0.0042 0.5497"}, "gas": {"Ga(C9H19N)(C3HF6O)3": {"search": "The learned potential OrbMol-v2 relaxed 40 shaken starts, with any groups turned, and no other isomer tried. DFT relaxed the shape that it has in the crystal's start, and the potential's lowest. They ended within 0.3 kJ/mol.", "ligand_atoms_at_bonding_distance": "Ga has 1 N and 3 O", "dipole_D": 9.25, "structure_Å": "Ga -0.112 0.440 -0.416; F -1.660 -2.645 1.053; F -3.734 -2.041 0.673; F -2.987 -2.167 2.736; F -3.645 0.462 3.105; F -4.311 0.697 1.023; F -2.665 1.927 1.793; F 0.928 -1.481 1.943; F 0.774 -0.165 3.687; F 2.717 -1.032 3.137; F 2.816 2.852 1.499; F 1.659 2.464 3.321; F 3.635 1.538 3.057; F 3.151 -2.211 -2.321; F 2.714 -3.846 -0.918; F 3.157 -1.835 -0.160; F 0.367 -4.197 -2.248; F 0.610 -2.428 -3.531; F -1.088 -2.555 -2.151; O -1.802 -0.082 0.064; O 0.651 1.129 1.118; O 0.936 -0.762 -1.341; N -0.164 1.691 -2.036; C -2.500 2.621 -1.701; C -2.096 0.516 -3.003; C 2.192 2.287 -1.711; C 0.425 3.820 -0.797; C -2.659 -1.807 1.466; C -3.220 0.676 1.832; C 1.578 -0.492 2.643; C 2.488 1.891 2.416; C 2.522 -2.523 -1.159; C 0.238 -2.845 -2.291; C -0.568 3.979 -3.824; C -1.385 2.701 -3.977; C 0.818 3.626 -3.298; C -2.162 -0.351 1.384; C 1.842 0.693 1.690; C 1.029 -2.140 -1.169; C -1.551 1.909 -2.667; C 0.801 2.883 -1.949; H -2.499 2.145 -0.713; H -3.522 2.543 -2.101; H -2.272 3.687 -1.582; H -1.385 -0.053 -3.625; H -3.025 0.631 -3.581; H -2.333 -0.067 -2.103; H 2.271 1.803 -0.730; H 2.939 3.094 -1.736; H 2.454 1.552 -2.489; H -0.470 4.416 -1.011; H 1.258 4.519 -0.632; H 0.270 3.268 0.141; H -1.074 4.692 -3.153; H -0.479 4.485 -4.798; H -0.894 2.049 -4.725; H -2.394 2.916 -4.363; H 1.441 4.526 -3.173; H 1.331 2.989 -4.044; H -1.335 -0.260 2.113; H 2.596 0.326 0.964; H 0.606 -2.517 -0.219; H 0.304 1.035 -2.686"}}}, "run_times": ["r²SCAN single point on a molecule, to choose its spin, in VASP (63 atoms): 109 s on 16 vCPUs (AMD EPYC).", "rev-vdW-DF2 relaxation of a crystal and its cell in VASP (252 atoms): 1,820 s on 32 vCPUs (AMD EPYC).", "single points on a crystal, up to r²SCAN+rVV10, in VASP (252 atoms): 1,276 s on 32 vCPUs (AMD EPYC).", "single points on a crystal, up to PBE0, in VASP (252 atoms): 6,976 s on 32 vCPUs (AMD EPYC).", "rev-vdW-DF2 single point on a molecule in its crystal's shape, in VASP (63 atoms): 248 s on 16 vCPUs (AMD EPYC).", "a search of a molecule's shapes, with the learned potential OrbMol-v2 (63 atoms): 524 s on 8 vCPUs (AMD EPYC).", "rev-vdW-DF2 relaxation of a molecule in VASP, 2 runs (63 atoms): 1,391 to 2,286 s each on 16 vCPUs (Intel Xeon).", "single points on a molecule, up to r²SCAN+rVV10, in VASP (63 atoms): 881 s on 16 vCPUs (AMD EPYC).", "single points on a molecule, up to PBE0, in VASP (63 atoms): 1,726 s on 16 vCPUs (AMD EPYC)."]}